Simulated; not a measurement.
{"formula": "K2HgTiS4", "space_group": "I-4", "property": "electric field gradients and quadrupole couplings", "method": {"name": "r²SCAN+rVV10", "program": "dft", "known_error": "These runs use's own PAW data, which differ from the ground state's."}, "notes": ["The gradients are for atoms at rest. Vzz is the tensor's principal value of largest size. A coupling is the size of eQVzz/h, for the isotope's tabulated quadrupole moment Q (Stone, IAEA, INDC(NDS)-0833, 2021). A site's number counts its element's sites in the structure's order.", "Spin–orbit coupling is left out, which can move the gradients at and beside Hg. In our tests it moved some heavy elements' by next to nothing, and Bi's in Bi₂Se₃ by over half.", "We haven't compared a gradient at Hg with measurement, so the known error doesn't cover it.", "The remaining notes are on the crystal's structure and ground state.", "The gap in r²SCAN+rVV10 is typically 20 to 30% too narrow, by our tests."], "structure": {"cell": {"a": 7.235, "c": 8.283}, "sites": [["K", "2a", 0, 0, 0], ["K", "2c", 0, 0.5, 0.25], ["Hg", "2b", 0, 0, 0.5], ["Ti", "2d", 0, 0.5, 0.75], ["S", "8g", 0.1637, 0.2835, 0.6125]], "relaxed_in": "r²SCAN+rVV10", "starting_structure": "a calculated one from the Alexandria database"}, "values": {"sites": {"K1": {"Vzz_1e21_V_per_m2": 2.91, "asymmetry": 0.0, "isotope": "39K", "quadrupole_coupling_size_MHz": 4.24, "highest_NQR_line_MHz": 2.12}, "K2": {"Vzz_1e21_V_per_m2": -0.158, "asymmetry": 0.0, "isotope": "39K", "quadrupole_coupling_size_MHz": 0.23, "highest_NQR_line_MHz": 0.115}, "Hg": {"Vzz_1e21_V_per_m2": 28.9, "asymmetry": 0.0, "Vzz_axis": "along c", "isotope": "201Hg", "quadrupole_coupling_size_MHz": 270, "highest_NQR_line_MHz": 135}, "Ti": {"Vzz_1e21_V_per_m2": 3.09, "asymmetry": 0.0, "isotope": "49Ti", "quadrupole_coupling_size_MHz": 18.4, "highest_NQR_line_MHz": 3.95}, "S": {"Vzz_1e21_V_per_m2": 7.06, "asymmetry": 0.29, "isotope": "33S", "quadrupole_coupling_size_MHz": 11.8, "highest_NQR_line_MHz": 6.0}}}, "ground_state": {"method": "r²SCAN+rVV10", "program": "dft", "energy_above_hull_meV_per_atom": 70, "magnetic_order": "none"}, "run_times": {"this_property": ["r²SCAN+rVV10 single point with electric field gradients (8 atoms, 192 k-points): 35 s on 4 vCPUs (Intel Xeon)."]}}